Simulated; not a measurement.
{"formula": "ErS2", "space_group": "P2_1/c", "property": "electric field gradients and quadrupole couplings", "method": {"name": "r²SCAN", "program": "our DFT code", "known_error": "In our tests on 74 crystals, 83 quadrupole couplings of various elements lay typically 10% from the measured ones, and within 25% four times in five, though small ones can be far off."}, "notes": ["The gradients are for atoms at rest. Vzz is the tensor's principal value of largest size. A coupling is the size of eQVzz/h, for the isotope's tabulated quadrupole moment Q (Stone, IAEA, INDC(NDS)-0833, 2021). A site's number counts its element's sites in the structure's order.", "Any hyperfine field from the 4f moments of Er is left out.", "The remaining notes are on the crystal's structure and ground state.", "A real form can lie above another if it is made at high pressure or temperature. DFT can also misrank two forms, as r²SCAN puts rutile above anatase, and hcp Co above bcc.", "Er is calculated as trivalent, with its 4f electrons held in the core, so their moment and levels are left out. Its PAW file is pslibrary's, regenerated with an added f projector that was set by agreement with VASP."], "caution": "The crystal's structure or ground state is in some doubt; see the notes after the results.", "structure": {"cell": {"a": 7.81, "b": 3.86, "c": 7.78, "beta": 90.14}, "sites": [["Er", "4e", 0.2251, 0.2115, 0.3707], ["S", "4e", 0.1308, 0.7379, 0.1257], ["S", "4e", 0.4964, 0.6629, 0.3883]], "relaxed_in": "r²SCAN", "starting_structure": "a calculated one from the Materials Project"}, "values": {"sites": {"Er": {"Vzz_1e21_V_per_m2": null}, "S1": {"Vzz_1e21_V_per_m2": -3.19, "asymmetry": 0.6, "Vzz_axis": "towards a neighbouring Er", "isotope": "33S", "quadrupole_coupling_size_MHz": 5.35, "highest_NQR_line_MHz": 2.83}, "S2": {"Vzz_1e21_V_per_m2": 22.2, "asymmetry": 0.19, "Vzz_axis": "towards a neighbouring S", "isotope": "33S", "quadrupole_coupling_size_MHz": 37.3, "highest_NQR_line_MHz": 18.8}}}, "ground_state": {"method": "r²SCAN", "program": "our DFT code", "energy_above_hull_meV_per_atom": 29, "magnetic_order_without_4f_moments": "none"}, "notes_on_the_results": {"notes": ["In 10²¹ V/m², Vzz comes out as −7.86 (asymmetry 0.74) at Er. That isn't given as a value, since the 4f electrons are frozen as a round shell, which leaves out their own gradient.", "By Löwdin's projections, S1's p orbital along the axis of Vzz holds 1.63 electrons, and the two across it 1.57 each on average; S2's p orbital along the axis of Vzz holds 1.10 electrons, and the two across it 1.64 each on average. These counts move charge from anions to cations, so they compare only between sites with like neighbours, and to about 0.03 electron. In our tests such counts followed large changes of a gradient, but not always those of about 10%.", "The remaining notes are on the crystal's structure and ground state.", "Another structure of this formula, one from OQMD in space group C2/m, lies 21 meV per atom below the crystal.", "At its size, the gap in r²SCAN is typically 20 to 40% too narrow, by our tests, and can be under half the real one."]}, "run_times": {"this_property": ["Our DFT code, r²SCAN single point with electric field gradients (12 atoms, 160 k-points): 16 s on 4 vCPUs (AMD EPYC).", "Our DFT code, r²SCAN single point (12 atoms, 160 k-points): 29 s on 4 vCPUs (AMD EPYC).", "Together these used 3.0 vCPU-minutes."]}}